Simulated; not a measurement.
{"formula": "Ba2LaCu3O7", "space_group": "Pmmm", "property": "electric field gradients and quadrupole couplings", "method": {"name": "r²SCAN", "program": "dft", "known_error": "In our tests on 74 crystals, none a known magnet or with a U, 83 quadrupole couplings lay typically 10% from the measured ones, but small ones can be far off, and in four salts with nearly degenerate d orbitals Fe's Mössbauer splittings were mostly 1.6 to 3 times too large."}, "notes": ["The gradients are for atoms at rest. Vzz is the tensor's principal value of largest size. A coupling is the size of eQVzz/h, for the isotope's tabulated quadrupole moment Q (Stone, IAEA, INDC(NDS)-0833, 2021). A site's number counts its element's sites in the structure's order.", "The gradients are those of the magnetic state, whose order, uneven filling of the orbitals or slight distortion can give a site a gradient or an asymmetry that the structure's symmetry forbids. Where it makes a site's atoms differ, the largest is given. An NQR line leaves out the hyperfine field of that order, which would split it.", "The remaining notes are on the crystal's structure and ground state.", "Without a U, r²SCAN can turn an insulating oxide or halide with moments into a metal.", "r²SCAN can give a metal moments that are too large, or that the real one lacks, and can choose the wrong order."], "caution": "Some of these results are doubtful; see the notes after them.", "structure": {"cell": {"a": 3.887, "b": 3.913, "c": 11.781}, "sites": [["Ba", "2q", 0, 0, 0.3214], ["La", "1a", 0, 0, 0], ["Cu", "1h", 0.5, 0.5, 0.5], ["Cu", "2t", 0.5, 0.5, 0.1566], ["O", "1d", 0.5, 0, 0.5], ["O", "2r", 0, 0.5, 0.1346], ["O", "2s", 0.5, 0, 0.1338], ["O", "2t", 0.5, 0.5, 0.3436]], "relaxed_in": "r²SCAN", "starting_structure": "a calculated one from the Materials Project"}, "values": {"sites": {"Ba": {"Vzz_1e21_V_per_m2": -10.0, "asymmetry": 0.72, "isotope": "137Ba", "quadrupole_coupling_size_MHz": 57.3, "highest_NQR_line_MHz": 31.0}, "La": {"Vzz_1e21_V_per_m2": -12.9, "asymmetry": 0.19, "isotope": "139La", "quadrupole_coupling_size_MHz": 64.1, "highest_NQR_line_MHz": 13.7}, "Cu1": {"Vzz_1e21_V_per_m2": 7.19, "asymmetry": 0.6, "Vzz_axis": "along b (towards a neighbouring O)", "isotope": "63Cu", "quadrupole_coupling_size_MHz": 38.3, "highest_NQR_line_MHz": 20.2}, "Cu2": {"Vzz_1e21_V_per_m2": -8.9, "asymmetry": 0.0, "Vzz_axis": "along c", "isotope": "63Cu", "quadrupole_coupling_size_MHz": 47.3, "highest_NQR_line_MHz": 23.7}, "O1": {"Vzz_1e21_V_per_m2": 19.1, "asymmetry": 0.41, "isotope": "17O", "quadrupole_coupling_size_MHz": 11.8, "highest_NQR_line_MHz": 3.44}, "O2": {"Vzz_1e21_V_per_m2": 12.4, "asymmetry": 0.32, "isotope": "17O", "quadrupole_coupling_size_MHz": 7.69, "highest_NQR_line_MHz": 2.26}, "O3": {"Vzz_1e21_V_per_m2": 12.5, "asymmetry": 0.32, "isotope": "17O", "quadrupole_coupling_size_MHz": 7.73, "highest_NQR_line_MHz": 2.27}, "O4": {"Vzz_1e21_V_per_m2": 12.8, "asymmetry": 0.29, "isotope": "17O", "quadrupole_coupling_size_MHz": 7.91, "highest_NQR_line_MHz": 2.33}}}, "ground_state": {"method": "r²SCAN", "program": "dft", "energy_above_hull_meV_per_atom": 5, "magnetic_order": "antiferromagnetic"}, "notes_on_the_results": {"notes": ["By Löwdin's projections, Cu1's d orbitals hold 9.26 electrons, and dxy + dx²−y² − (dxz + dyz)/2 − dz² is +0.21, with z along the axis of Vzz; Cu2's d orbitals hold 9.31 electrons, and dxy + dx²−y² − (dxz + dyz)/2 − dz² is −0.44, with z along the axis of Vzz. These counts move charge from anions to cations, so they compare only between sites with like neighbours, and to about 0.03 electron. A positive imbalance makes Vzz more positive, but uneven p orbitals, which aren't counted, often outweigh it.", "At Ba, La, O1, O2, O3 and O4, a coarser mesh of k-points may change the gradient by up to a quarter, or by 0.04 × 10²¹ V/m² where it is small.", "The remaining notes are on the crystal's structure and ground state.", "Learned potentials relaxed some other structures of this formula and put them higher, and DFT didn't calculate them, so one may still be lower."]}, "run_times": {"this_property": ["r²SCAN single point with electric field gradients, 2 runs (26 atoms, spin-polarised): 33 s (144 k-points) and 60 s (384 k-points) on 16 vCPUs (AMD EPYC).", "r²SCAN single point (26 atoms, 243 k-points, spin-polarised): 1.8 min on 16 vCPUs (AMD EPYC).", "Together these used 53 vCPU-minutes."]}}